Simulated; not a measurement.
{"subject": "Segregation of Mg to the coincidence interface of Ru(0001) with Ti-terminated TiN(111)", "series": ["Guests at the coincidence interface of Ru(0001) with Ti-terminated TiN(111), in which the guest changes", "Mg at the interfaces of Ru (hcp), in which the other material or the faces that meet changes"], "method": "Plane-wave PAW r²SCAN, at a cutoff of 510 eV, with no spin–orbit coupling, zero-point energy or entropy. The periodic cell has 187 sites and one guest for every 1.01 nm² of the interface, 10.8 Å from its images. Its size is fixed, and its second interface, whose atoms are held, is 12.9 Å away across the Ru. The learned potential PET-MAD proposed forms at the interface from 27 starts. r²SCAN relaxed 6 of those forms, mostly the likeliest to be lowest. The perfect crystal, in a cell of 96 sites, was searched likewise. The starts had the guest both on sites and in holes, and an atom that it replaces goes to the perfect crystal. A guest beside a vacancy wasn't tried, and a large one may lie lower there. Nor was it tried on the sites of the TiN or inside that, where it may lie lower. Relaxations ran to 0.015 eV/Å, looser than the program's default, on 4 k-points with a Gaussian smearing of 0.25 eV. Each energy is a single point on 25 k-points, at a smearing of 0.15 eV, with a search for lower electronic states, extrapolated to no smearing. In those the program solves a few k-points and interpolates to the rest, which isn't its default, and the search's trials take a coarser mesh. The other cells' meshes are about as dense. The other methods are such single points on r²SCAN's lowest structures, scaled to their own volume of Ru: PBEsol (480 eV, lengths × 0.9954) and RPBE (480 eV, lengths × 1.0116). Neighbours are an element's atoms up to 1.25 times as far as its nearest. A Bader charge is left out where the program warned that the basins are ill-defined. A segregation energy is a form's energy less that of the guest's lowest form in the perfect crystal, so a negative one means that the interface binds it. Whether the guest would dissolve or precipitate isn't tested.", "known_errors": "In our tests on 6 cases at interfaces, twice the area moved the lowest segregation energy by 0.04 eV on average (8% of the mean size, and at most 0.11 eV), and the change in the work of separation by 0.07 eV on average (8% of the mean size, and at most 0.18 eV). Harder searches on other potentials found a form over 0.05 eV lower, in the bulk or at the interface, in none of 20 random cases, and on the faces in 4 of 20. None of those tests had a compound wire or SiO2. ", "lab_check": "Too few measurements could be compared to pass or fail our segregation energies at interfaces. Against the only one, a loosely measured enthalpy at Al's interface with Al₂O₃, r²SCAN bound the guest too weakly, by 57% of the measured size.", "clean_interface": {"method": "r²SCAN", "surface_cells_of_wire_and_partner": [16, 13], "angle_between_their_shortest_lattice_vectors_deg": 13.9, "wire_strain_percent": 0, "partner_principal_strains_percent": [0.3, 0.3], "wire_thickness_A": 12.9, "partner_thickness_A": 9.5, "wire_atoms_in_a_full_layer": 16, "wire_atoms_added_at_the_interface": 0, "wires_outer_layers": [{"atoms": 16, "spacing_from_the_partners_first_layer_A": 2.24}], "pairs_across_the_interface": {"Ru-N": {"shortest_A": 3.45}, "Ru-Ti": {"shortest_A": 2.41, "within_3.67_A": {"pairs_per_nm2": 53.3, "mean_A": 2.99}}}, "work_of_separation_J_m2": 5.19, "work_of_parting_one_layer_within_the_wire_J_m2": 4.95, "found_by": "learned potentials' searches over translations and the number of the wire's atoms, with the lowest forms relaxed in r²SCAN. The orientation and termination were chosen, and the interface was kept sharp."}, "in_the_perfect_crystal": [{"form": "in place of Ru", "r²SCAN": {"site_without_the_guest": {"neighbours": "12 Ru at a mean 2.67 Å", "Voronoi_volume_A3": 13.5}, "guest_to_neighbours_A": {"Ru": [2.69, 2.69, 2.69, 2.69, 2.69, 2.69, 2.74, 2.74, 2.74, 2.74, 2.74, 2.74]}, "guest_Voronoi_volume_A3": 14.1, "largest_move_of_the_host_A": 0.05, "guest_Bader_charge_e": 1.6, "guest_Hirshfeld_moment_muB": 0.0}, "PBEsol": {"guest_Hirshfeld_moment_muB": 0.0}, "RPBE": {"guest_Hirshfeld_moment_muB": 0.0}}], "at_the_interface": [{"form": "in place of Ru, 3.2 Å from the plane", "such_places_per_nm2": 2.96, "r²SCAN": {"site_without_the_guest": {"neighbours": "12 Ru at a mean 2.67 Å", "Voronoi_volume_A3": 13.5}, "guest_to_neighbours_A": {"Ru": [2.68, 2.68, 2.7, 2.71, 2.72, 2.72, 2.73, 2.73, 2.73, 2.74, 2.74, 2.78]}, "guest_Voronoi_volume_A3": 14.3, "largest_move_of_the_host_A": 0.12, "guest_Bader_charge_e": 1.6, "guest_Hirshfeld_moment_muB": 0.0}, "PBEsol": {"guest_Hirshfeld_moment_muB": 0.0}, "RPBE": {"guest_Hirshfeld_moment_muB": 0.0}}, {"form": "in place of Ru, 3.2 Å from the plane", "such_places_per_nm2": 2.96, "r²SCAN": {"site_without_the_guest": {"neighbours": "12 Ru at a mean 2.67 Å", "Voronoi_volume_A3": 13.5}, "guest_to_neighbours_A": {"Ru": [2.61, 2.68, 2.7, 2.72, 2.72, 2.73, 2.74, 2.74, 2.74, 2.75, 2.75, 2.78]}, "guest_Voronoi_volume_A3": 14.2, "largest_move_of_the_host_A": 0.15, "guest_Bader_charge_e": 1.6, "guest_Hirshfeld_moment_muB": 0.0}}, {"form": "in place of Ru, 1.1 Å from the plane (the roomiest site)", "such_places_per_nm2": 2.96, "r²SCAN": {"site_without_the_guest": {"neighbours": "2 Ti at a mean 2.71 Å, 9 Ru at a mean 2.69 Å and 3 N at a mean 3.95 Å", "Voronoi_volume_A3": 14.3}, "guest_to_neighbours_A": {"Ru": [2.63, 2.66, 2.69, 2.69, 2.73, 2.76, 2.77, 2.81, 2.83], "Ti": [2.7, 2.93, 3.29], "N": [3.51, 4.19, 4.32]}, "guest_Voronoi_volume_A3": 15.1, "largest_move_of_the_host_A": 0.08, "guest_Bader_charge_e": 1.56, "guest_Hirshfeld_moment_muB": 0.0}}, {"form": "in place of Ru, 3.3 Å from the plane (the tightest site)", "such_places_per_nm2": 2.96, "r²SCAN": {"site_without_the_guest": {"neighbours": "12 Ru at a mean 2.66 Å", "Voronoi_volume_A3": 13.3}, "guest_to_neighbours_A": {"Ru": [2.57, 2.65, 2.66, 2.69, 2.7, 2.71, 2.72, 2.73, 2.74, 2.76, 2.76, 2.77]}, "guest_Voronoi_volume_A3": 14.0, "largest_move_of_the_host_A": 0.19, "guest_Bader_charge_e": 1.6, "guest_Hirshfeld_moment_muB": 0.0}}, {"form": "in place of Ru, 1.1 Å from the plane", "such_places_per_nm2": 2.96, "r²SCAN": {"site_without_the_guest": {"neighbours": "2 Ti at a mean 2.71 Å, 9 Ru at a mean 2.69 Å and 3 N at a mean 3.97 Å", "Voronoi_volume_A3": 14.2}, "guest_to_neighbours_A": {"Ru": [2.64, 2.66, 2.7, 2.71, 2.71, 2.71, 2.8, 2.8, 2.83], "Ti": [2.69, 2.95, 3.33], "N": [3.5, 4.13, 4.36]}, "guest_Voronoi_volume_A3": 15.1, "largest_move_of_the_host_A": 0.1, "guest_Bader_charge_e": 1.56, "guest_Hirshfeld_moment_muB": 0.0}}, {"form": "in place of Ru, 3.2 Å from the plane", "such_places_per_nm2": 0.99, "r²SCAN": {"site_without_the_guest": {"neighbours": "12 Ru at a mean 2.67 Å", "Voronoi_volume_A3": 13.5}, "guest_to_neighbours_A": {"Ru": [2.71, 2.71, 2.71, 2.71, 2.72, 2.72, 2.73, 2.73, 2.73, 2.74, 2.74, 2.74]}, "guest_Voronoi_volume_A3": 14.3, "largest_move_of_the_host_A": 0.11, "guest_Bader_charge_e": 1.6, "guest_Hirshfeld_moment_muB": 0.0}}], "cohesion": {"method": "The cell is parted between its two materials by 13 Å of vacuum, with a dipole correction, and relaxed. The change in the work of separation is the guest's energy on the faces less that in its lowest form at the interface (Rice and Wang's measure), so a positive one strengthens it and a negative one embrittles it. This is ideal brittle parting, with no plasticity, and it matters only as far as the guest gathers there. r²SCAN relaxed 6 of the potential's forms on the faces. The two materials stay joined at the cell's second interface.", "lab_check": "This sort missed its lab check, of the sign of a guest's effect on adhesion. With the guest in the lowest form that counted on either face, r²SCAN (in some cases r²SCAN+rVV10) had the right sign in 12 of 13 cases where it lowers a measured adhesion, and in 6 of 11 where it raises one (3 of 11 before we found values on oxides' faces unsound, and stopped counting them). With the guest kept on the wire's face those were 9 of 13 and 9 of 11. Most of the measurements are loose, and a bare face can be far more reactive than a real one.", "doubts": ["Some of these results are doubtful; see the notes after them."], "with_the_guest_on_the_face_of_the_wire": {"form": "in place of Ru, 0.5 Å beyond the outermost plane of the face of Ru", "r²SCAN": {"site_without_the_guest": {"neighbours": "9 Ru at a mean 2.66 Å"}, "guest_off_that_site_A": 0.5, "guest_to_neighbours_A": {"Ru": [2.82, 2.82, 2.83, 2.83, 2.83, 2.83, 2.98, 2.98, 2.98]}, "largest_move_of_the_host_A": 0.08, "guest_Bader_charge_e": 1.51, "guest_Hirshfeld_moment_muB": 0.0, "change_in_work_function_eV": -0.13, "segregation_energy_eV": -1.74}, "PBEsol": {"guest_Hirshfeld_moment_muB": 0.0}, "RPBE": {"guest_Hirshfeld_moment_muB": 0.0}, "change_in_work_of_separation_eV_per_guest": {"r²SCAN": -1.4, "PBEsol": -1.53, "RPBE": -1.28}, "at_this_coverage": {"r²SCAN": {"J_m2": -0.22, "percent_of_the_clean_work": -4.3}}, "agreement": "The methods agree on the sign. In r²SCAN, PBEsol and RPBE it lowers the work of separation of the interface. They span 0.25 eV, or 16% of the largest."}, "with_the_guest_on_the_face_of_the_other_material": {"form": "added, 2.2 Å beyond the outermost plane of the face of TiN", "r²SCAN": {"guest_to_neighbours_A": {"Ti": [2.88, 2.88, 2.88], "N": [3.81, 3.81, 3.81]}, "largest_move_of_the_host_A": 0.04, "guest_Hirshfeld_moment_muB": 0.08, "change_in_work_function_eV": -0.74}, "PBEsol": {"guest_Hirshfeld_moment_muB": 0.0}, "RPBE": {"guest_Hirshfeld_moment_muB": 0.02}, "change_in_work_of_separation_eV_per_guest": {"r²SCAN": -0.69, "PBEsol": -0.98, "RPBE": -0.7}, "at_this_coverage": {"r²SCAN": {"J_m2": -0.11, "percent_of_the_clean_work": -2.1}}}, "notes_on_the_results": {"doubts": ["In r²SCAN, PBEsol and RPBE, on the faces, the cell without the guest is magnetic, and the guest can change its moments.", "The clean Ru parts more easily within itself, so this isn't where the joint would break, and its own atoms may also gain by staying on the other face."]}}, "structure": {"about": "The lowest form at the interface, relaxed in r²SCAN, in Å, from the guest outwards. The interface is normal to z.", "cell": [[10.817, 0.0, 0.0], [-5.409, 9.368, 0.0], [5.409, -3.123, 22.366]], "atoms": "Mg 0.00 0.00 0.00; Ru -0.03 -1.55 2.19; Ru -1.32 0.78 2.20; Ru 2.70 0.02 -0.12; Ru 1.32 -2.37 -0.08; Ru 1.33 0.80 -2.24; Ru 1.32 2.38 -0.04; Ru -2.73 -0.01 -0.06; Ru -0.04 -1.57 -2.23; Ru -1.39 2.35 -0.03; Ru -1.39 0.78 -2.23; Ru -1.39 -2.36 -0.05; Ru 1.46 0.90 2.19; Ru 2.64 -1.50 1.96; Ru 2.65 -1.56 -2.19; Ru -0.04 3.11 -2.16; Ru -0.05 3.16 2.09; Ru -2.75 -1.64 2.06; Ru -2.72 -1.56 -2.17; Ru -0.03 0.00 -4.33; Ti 0.68 0.15 4.30; Ru 1.26 -3.87 2.07; Ru 4.09 0.76 1.97; Ru -4.06 0.67 2.07; Ru -1.39 -3.90 2.07; Ru -2.75 3.09 2.10; Ru 4.00 -2.36 -0.12; Ru 2.67 3.12 -2.17; Ru 4.04 2.34 -0.08; Ru 4.04 0.78 -2.21; Ru 1.32 -3.92 -2.18; Ru -2.73 3.11 -2.18; Ru -4.06 0.77 -2.18; Ru 2.75 3.17 2.08; Ru -1.38 -3.91 -2.18; Ru -4.08 2.31 -0.06; Ru -0.06 4.69 -0.06; Ti -2.17 -0.50 4.30; Ti -1.36 2.32 4.30; Ru 2.68 0.00 -4.33; Ti -0.12 -2.72 4.33; Ru 1.31 -2.35 -4.35; Ru 1.33 2.35 -4.36; Ru -1.38 2.34 -4.36; Ru -2.73 -0.02 -4.36; Ru -1.39 -2.36 -4.36; Ru 2.67 4.69 -0.05; Ru 5.40 -0.02 -0.12; Ru -2.76 4.66 -0.06; Ti 1.50 3.06 4.30; Ti 2.82 -2.08 4.30; N -0.55 -1.05 5.52; Ti 3.53 0.93 4.32; N 0.29 1.83 5.48; Ru 3.91 -3.87 2.08; Ru 5.32 -1.61 1.98; N 2.36 -0.35 5.45; Ru 5.38 -1.58 -2.20; Ru 4.01 -3.93 -2.19; N -2.63 1.16 5.48; Ti -4.28 1.67 4.30; Ru 4.02 -2.36 -4.32; Ru -0.02 4.67 -4.35; Ru -4.08 2.34 -4.35; Ru -4.07 -2.37 -4.34; N 1.55 -3.20 5.48; Ru -5.43 3.09 2.09; Ru -5.43 3.12 -2.17; Ru 1.33 0.78 -6.44; Ru -0.05 -1.56 -6.46; Ru -1.38 0.77 -6.47; N -3.42 -1.74 5.49; Ti -0.97 0.65 6.69; Ti 1.99 -4.91 4.29; N 3.19 2.59 5.48; N -1.36 -3.91 5.52; Ru -5.42 -0.01 -4.33; Ti 1.13 -1.52 6.68; Ru -2.74 4.68 -4.35; Ti 1.96 1.37 6.69; Ru 2.66 -1.55 -6.40; Ru 6.72 -2.36 -0.08; Ru -5.44 4.67 -0.05; Ru -0.01 3.11 -6.46; Ru -2.74 -1.59 -6.45; Ti -1.80 -2.24 6.69; Ti 5.79 -1.20 4.31; N 4.51 -2.46 5.44; Ti -0.11 3.53 6.68; N 5.27 0.45 5.44; Ru -4.07 0.77 -6.45; Ru -2.72 3.13 -6.48; Ti -3.87 -0.06 6.68; Ti 4.92 -4.17 4.30; Ti 4.05 -0.79 6.64; Ti -3.03 2.84 6.69; N 0.71 0.17 7.92; N -4.70 3.33 5.50; Ti 0.30 -4.38 6.69; Ru 6.70 -3.89 2.09; Ru 6.73 -3.92 -2.18; N -2.21 -0.54 7.93; Ti 3.22 -3.67 6.68; N -1.37 2.34 7.93; Ru -6.77 2.35 -4.34; Ru -5.44 4.68 -4.35; N -0.12 -2.71 7.94; N 3.65 -5.35 5.47; Ti 4.87 2.10 6.67; Ru -5.43 -1.60 -6.41; Ru -1.38 5.46 -6.44; Ru -0.01 0.07 -8.60; Ti -6.38 3.81 4.34; N 2.80 -1.99 7.91; N 1.55 3.05 7.93; N 3.63 0.89 7.91; Ru 2.73 0.05 -8.50; Ru 1.31 -2.24 -8.60; Ru -5.41 3.14 -6.46; Ru -1.37 2.34 -8.59; Ru 1.36 2.33 -8.61; Ru -2.74 -0.02 -8.61; Ru -1.41 -2.35 -8.62; N -4.28 1.63 7.92; Ti -0.55 -1.02 9.17; Ru -6.75 0.79 -6.41; Ti 0.30 1.84 9.16; Ru -4.09 5.49 -6.47; Ti 2.38 -0.32 9.16; N 1.97 -4.86 7.93; Ti 6.13 -2.95 6.67; Ti 7.82 -3.43 4.34; Ti -2.63 1.14 9.17; Ru 3.98 -2.33 -8.50; N 6.57 -4.63 5.50; Ru -4.01 2.30 -8.60; Ru -0.08 4.65 -8.60; N 5.71 -1.26 7.91; Ti 1.55 -3.18 9.18; Ru -4.15 -2.43 -8.60; Ti 3.21 2.57 9.18; Ru -5.40 -0.07 -8.50; Ti -1.37 -3.91 9.20; Ru -2.73 4.71 -8.61; N 4.88 -4.15 7.92; Ru -8.13 4.67 -4.35; N -0.98 0.65 10.38; Ti 4.47 -2.46 9.16; N 1.13 -1.49 10.36; Ti 5.28 0.42 9.16; N 1.97 1.35 10.35; N -1.83 -2.23 10.40; Ti -4.69 3.31 9.17; Ru -8.10 3.11 -6.47; Ru -6.78 5.46 -6.49; Ti -0.56 -1.07 -10.81; Ti 0.26 1.85 -10.86; Ti 2.30 -0.38 -10.83; N 4.04 -0.79 10.33; Ru -6.67 2.31 -8.60; N -3.02 2.84 10.38; Ti 3.64 -5.34 9.16; Ru -5.40 4.72 -8.62; Ti -2.60 1.17 -10.86; N 0.32 -4.35 10.40; N 3.23 -3.64 10.35; Ti -3.41 -1.72 -10.82; N 7.79 -3.43 7.94; N 4.89 2.09 10.36; Ti -1.76 3.99 -10.86; Ti 8.21 -5.12 6.69; Ti 7.36 -1.75 9.18; Ti 4.56 -2.50 -10.83; Ti -5.55 0.52 -10.83; Ti 6.54 -4.64 9.17; Ti -4.72 3.34 -10.81; N 6.10 -2.96 10.36; N 6.92 -0.06 10.35; Ru -9.48 5.43 -6.46; Ru -8.10 4.64 -8.62; Ti -3.86 6.13 -10.82; N 5.30 -5.85 10.38; Ti -7.65 2.60 -10.82; N 9.87 -5.59 7.94; Ti -6.78 5.46 -10.82; N 8.23 -5.15 10.40; Ti -9.64 4.74 -10.81"}, "run_times": ["relaxations with the learned potential PET-MAD, which propose the guest's sites, 3 runs (96 to 187 atoms): 131 to 262 s each on 16 vCPUs (AMD EPYC).", "r²SCAN relaxation, 5 runs (96 to 187 atoms): 80 to 413 s each on 8 vCPUs (AMD EPYC, Intel Xeon).", "r²SCAN single point, with a search for lower electronic states, in the DFT code, 2 runs (96 atoms): 664 to 727 s each on 8 vCPUs (AMD EPYC).", "PBEsol stresses of the perfect crystal, for its lattice, in the DFT code (2 atoms): 13 s on 16 vCPUs (AMD EPYC).", "PBEsol single point, with a search for lower electronic states, in the DFT code, 2 runs (96 atoms): 578 to 722 s each on 8 vCPUs (AMD EPYC).", "RPBE stresses of the perfect crystal, for its lattice, in the DFT code (2 atoms): 13 s on 16 vCPUs (AMD EPYC).", "RPBE single point, with a search for lower electronic states, in the DFT code, 2 runs (96 atoms): 450 to 588 s each on 8 vCPUs (AMD EPYC).", "r²SCAN relaxation, 7 runs (187 atoms): 306 to 559 s each on 16 vCPUs (AMD EPYC, Intel Xeon).", "r²SCAN single point, with a search for lower electronic states, in the DFT code, 2 runs (187 atoms): 74 to 123 s each on one H200.", "r²SCAN single point, with a search for lower electronic states, in the DFT code, 5 runs (187 atoms): 1,371 to 8,611 s each on 16 vCPUs (AMD EPYC, Intel Xeon).", "r²SCAN single point, with a search for lower electronic states, in the DFT code, in which at least one calculation stopped for want of memory: 224 s on 16 vCPUs (Intel Xeon).", "r²SCAN single point, with a search for lower electronic states, in the DFT code (187 atoms): 1,776 s on 32 vCPUs (Intel Xeon).", "PBEsol single point, with a search for lower electronic states, in the DFT code, 5 runs (187 to 188 atoms): 42 to 97 s each on one H100.", "PBEsol single point, with a search for lower electronic states, in the DFT code (187 atoms): 73 s on one H200.", "RPBE single point, with a search for lower electronic states, in the DFT code, 6 runs (187 to 188 atoms): 40 to 104 s each on one H100.", "r²SCAN relaxation (187 atoms): 51 s on one H200.", "r²SCAN relaxation, 7 runs (187 to 188 atoms): 40 to 54 s each on one H100.", "r²SCAN single point, with a search for lower electronic states, in the DFT code, 3 runs (187 to 188 atoms): 83 to 101 s each on one H100."]}